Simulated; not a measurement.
{"film": "amorphous In–Sn–Zn oxide (In:Sn:Zn = 4:1:1)", "defect": "one added H", "series": "Added H atoms in amorphous In–Sn–Zn oxide (In:Sn:Zn = 4:1:1), from site to site", "method": "Plane-wave PAW DFT in our DFT code, at the one k-point (¼, ¼, ¼) and at the film's own fixed lattice. r²SCAN found the structures, with the middle of a smooth cutoff at 330 eV in the searches and then at 540 eV. HSE06, DD-PBE0 and HISS are single points at those structures, at 510 eV. DD-PBE0 has 1/ε∞ = 0.248 of exact exchange, by the film's calculated ε∞, and HISS is a double range-separated hybrid. An even number of electrons was relaxed without spin, and then tested for a lower magnetic state in r²SCAN, but in the hybrids only at saddles with a narrow gap. \"HSE06, relaxed\" is no single point, but has each structure converged again in HSE06. At each charge DFT relaxed starting structures about the site, and for a full shell that stayed there a learned potential proposed more. The lowest form at the site was taken, which needn't be the lowest in the cell. Where hops were searched, it then settled, step by step, into any lower minimum that it reaches with its electrons kept, either over less than 0.2 eV or, if that minimum is no hop away, by a way no higher than its lowest hop. Values are for the settled form unless they say otherwise. H was searched throughout one sphere, of radius 3.5 Å about an O, so its forms lie at different places. At +1 it's a hydroxyl. At −1 it was searched as H⁻ on metal, and separately as a hydroxyl beside two electrons that metals trap within 4.2 Å of the H, and a level takes the lower of those in each method unless it says otherwise. That second search mostly began by drawing two metals together as the O between them made way, or by making room for a lone pair on any Sn, Sb or Ge. It had no learned potential, hops or settling, so how fast its form arises is unknown, and charge 0 wasn't started from it. A formation energy has the Fermi level at the conduction edge, counts O from ½O₂ and H from ½H₂ at rest, and has Kumagai and Oba's correction for a charge's images. A level (q/q′) is the Fermi level at which those charges tie. Levels are counted from the same method's conduction edge in the perfect cell, with its atoms at rest, so a negative one is in the gap and a positive one in the band. That edge is at Γ, from a 2×2×2 mesh. Electrons that spread over more than a quarter of the atoms are the band's, and give no value. Atoms' shares and charges, lengths and harmonic wavenumbers are r²SCAN's. A free energy adds the ideal gas and three modes for each atom that comes or goes, and no other change in the film's vibrations or edges. To see whether the glass itself had relaxed, each full shell's form was undone, with any missing O put back in the best of up to 25 holes. A form one hop away wasn't, and may include such a gain. It's the end of one of the lowest few hops, and others may end lower. A metal counts as bonded to O and to H within 2.65 and 2.45 Å for In, 2.6 and 2.35 Å for Sn and 2.5 and 2.25 Å for Zn. A bond to O is broken or made if it passes that by 0.15 Å on both sides. Coordinates are in Å from the O, the vacant site, the H or the middle of two H.", "film's_making": "The film is modelled by 6 cubic and periodic cells of 150 atoms, with no surface and no hydrogen of their own. They're fully oxidised (In at +3, Sn at +4, Zn at +2), so no cation dopes them, and they have no carriers. A learned potential cooled each from a melt, at 30 K/ps from 1,900 to 700 K, at no pressure. Its cations began mixed at random, and cells so small can't show whether they would separate. r²SCAN relaxed the cells to zero pressure, though a cube keeps a shear stress, mostly of 1 to 2 GPa, and aged them: it put a vacancy (neutral, and +2) or a proton at each O, or a hydride beside each metal atom, relaxed, undid that and relaxed again, and kept forms that were over 0.04 eV lower with no O–O or metal–metal bond. A wider search can still find lower ones. A sputtered or ALD film isn't made so, and its structure may differ.", "known_errors": "A random sample of defects was repeated, across some tens of amorphous oxides of In or Sn with various other cations. At the same structures, 34 r²SCAN levels differed in VASP by 0.03 eV, and 70 formation energies by 0.05 (root mean squares; 2 and 4% of the gap). From each method's conduction edge, 136 levels lay on average 0.53 eV higher in r²SCAN than in the RPA with G₀W₀'s edge, and 0.38 higher in HSE06 (20 and 14% of G₀W₀'s gap). DD-PBE0's and HISS's differed from the RPA's by 2 and 4% of it (root mean squares), though their gaps are 19 and 23% wider. None of those was a one-electron level, or that of a hydroxyl's own search. At 16 sites in ten oxides with other cations than In, Ga and Zn, about 50% more starts were added to r²SCAN's search for a hydroxyl at −1. Fourteen kept their energy within 0.05 eV. One came out 0.09 eV higher, and one 0.74 lower, which lowers its level by about a third of r²SCAN's gap. The following tests are of the same methods in amorphous In–Ga–Zn oxides. At 34 sites r²SCAN's search was repeated with twice the effort and another seed. Of their 60 forms, 49 kept their energy within 0.05 eV. Seven came out lower, by up to 0.4 eV (about 30% of r²SCAN's gap), and four higher, by up to 0.75. Forms in five compositions were relaxed again in cells eight times as large, in r²SCAN at the lower cutoff and with no new search. Some bare vacancies then gave their electrons to the band, and fell by 0.4 to 1.5 eV (30% of r²SCAN's gap or more), so the small cell can hold forms that a film wouldn't. They were all three neutral ones whose filled level lay within 0.3 eV of the conduction edge, three of 13 from there to 0.7, and seven of nine at +1 within 0.6, but none of 13 deeper forms. With electrons kept at the defect, 39 levels moved by 0.05 eV (root mean square; 4% of that gap), and 81 formation energies by 0.06, but 20 others, in which more than five atoms move over 0.5 Å, by 0.18 (15%). Those tests were made before the hydroxyl was searched at −1. With about twice the starts its energy stayed within 0.05 eV at 17 of 24 sites, fell at six, by up to 0.3 eV (about 25% of r²SCAN's gap), and rose at one, by 0.4. A site then also starts from the whole cell's other minima, which lowered about one in eight, by a median of 0.3 eV and up to 1.2. Others may be missed by as much. In cells eight times as large, 20 forms with two electrons trapped beside one H were relaxed again too. Five of the nine whose filled level lay over r²SCAN's conduction edge or within 0.3 eV of it gave them to the band, but none of 11 deeper ones. With their electrons kept, their levels moved by 0.05 eV (root mean square; 3% of r²SCAN's gap). With the hydroxyl, 13 r²SCAN levels differed in VASP by 0.02 eV (2% of the gap), and 11 lay on average 0.57 eV over the RPA's, HSE06's 0.36 over, DD-PBE0's 0.04 under and HISS's 0.06 over (19, 12, 1 and 2% of G₀W₀'s gap). The correction for images puts its whole charge at the H, which by a model of two point charges lowers its level by about 0.02 eV.", "lab_check": "Nothing that this method gives for defects in this film has been checked against measurements. Against six measured amorphous oxides with Sn or Mg, HSE06's gaps were on average 31% too narrow, and HISS's and DD-PBE0's 12 and 15% off (root mean squares). What follows is of the same method in oxides of In, Ga and Zn alone. We found no measured thermodynamic level or formation energy of this defect in an amorphous film, so those and their trends with composition are unchecked. r²SCAN and HSE06 make H a shallow donor in crystalline ZnO, In₂O₃ and β-Ga₂O₃, as H or muonium is observed to be, while DD-PBE0 and HISS put its (+1/−1) level 0.3 eV under β-Ga₂O₃'s conduction edge. In dense amorphous InGaZnO₄ each method makes the lowest H⁺ stabler than the lowest H⁻ up to the conduction edge, in all eight cells, and in HSE06 no neutral atom was stable at any of 58 sites, as measured carriers and muons imply. A hydroxyl beside two trapped electrons, which was searched after that check, is stabler than the cell's lowest H⁺ at the edge in one of them in DD-PBE0 and HISS, and in none in r²SCAN or HSE06. With no bar set, H⁻'s filled level there (at the 50 or so sites where it stood out from the valence band) was on average 27% shallower in HSE06 than a measured state that grows with H but may be OH's, and 3 to 6% deeper in HISS and DD-PBE0. Five of hydrogen's harmonic wavenumbers in crystalline ZnO and In₂O₃ were 5.3% from measured ones in r²SCAN (root mean square, with the stretches' anharmonicity taken out), which just misses our bar of 5%. HSE06's gap of amorphous InGaZnO₄ is 21% under measured ones, and DD-PBE0's and HISS's are 8 to 9% over.", "cell": {"atoms": "In40 Sn10 Zn10 O90", "side_Å": 12.44, "film's_density_g/cm³": 6.72}, "site": "cell 4, site 113, an O that was chosen at random, apart from its cell's others", "cell's_gap_eV": {"r²SCAN": 0.9, "HSE06": 1.91, "DD-PBE0": 2.58, "HISS": 2.82, "HSE06, relaxed": 1.98}, "calculated_static_permittivity_in_the_correction": 15.4, "charges": [{"charge": "+1", "starting_structures": "56, of which 15 went to another place or bonding", "hydrogen_is": "a hydroxyl", "hydrogen": [{"nearest_O_Å": 0.976, "next_O_Å": 2.01, "between_those_O_Å": 2.92, "nearest_O's_metals": "Zn at 1.99 Å (4 O), In at 2.16 Å (6 O), In at 2.31 Å (6 O)", "Bader_charge_e": 0.6}], "from_the_chosen_site_Å": 2.17, "film's_change": {"furthest_move": "In by 0.48 Å", "bonds_made": "1 In–O"}, "atoms_within_3.5_Å_xyz": "H 0.00 0.00 0.00; O -0.64 0.64 -0.37; O 1.04 -1.72 -0.01; Zn -1.38 -0.01 -2.11; In 2.01 -0.25 -1.62; O -1.75 -0.93 1.72; In -2.15 1.01 1.12; In 0.15 -1.73 2.04; O 1.41 -0.09 2.35; O 0.07 -1.28 -2.47; O 1.51 1.90 -1.75; In -0.29 2.83 -0.98; O 2.95 0.76 0.21; O 0.97 2.86 0.88; In -0.65 -2.97 -1.09; O -1.04 1.58 2.82", "H's_wavenumbers_cm⁻¹": [3509, 984, 728], "formation_energy_eV": {"r²SCAN": -1.12, "HSE06": -1.01, "DD-PBE0": -0.72, "HISS": -0.65, "HSE06, relaxed": -0.97}, "of_which_the_images'_correction_in_r²SCAN_eV": 0.09}, {"charge": "0", "searched_without": "any start from the hydroxyl beside trapped electrons, which with one electron may be a form too, and the lowest", "starting_structures": "2, of which 1 trapped their charge elsewhere in the film and 1 gave electrons to the conduction band", "no_form": "r²SCAN found none here, and the hybrids weren't tried."}, {"charge": "−1", "searched_as": "H⁻ on metal", "starting_structures": "45, of which 10 went to another place or bonding and 19 gave electrons to the conduction band", "hydrogen_is": "H on metal", "hydrogen": [{"nearest_O_Å": 2.594, "its_metals": "In at 1.75 Å (4 O), In at 1.91 Å (5 O)", "Bader_charge_e": -0.38}], "from_the_chosen_site_Å": 3.72, "film's_change": {"furthest_move": "O by 1.07 Å", "move_over_0.5_Å": "3 O and 1 Zn", "bonds_broken": "6 In–O and 1 Zn–O", "bonds_made": "7 In–O and 1 Zn–O"}, "atoms_within_3.5_Å_xyz": "H 0.00 0.00 0.00; In 0.21 -1.73 0.13; In -0.54 1.30 -1.29; O -2.12 -0.26 -1.47; O 2.37 0.49 0.97; O -2.07 1.00 1.23; O 0.64 2.57 0.17; O 1.54 1.06 -2.03; O -1.80 -1.90 1.06; O 2.09 -1.78 -0.88; Sn -3.13 -0.48 0.31; In 1.32 1.81 2.27; O 1.06 -2.42 1.88; In 2.73 1.95 -0.49; O -0.01 0.66 3.34", "H's_wavenumbers_cm⁻¹": [1805, 804, 627], "highest_filled_Kohn–Sham_level_with_over_8%_on_H,_where_near_or_over_the_valence_edge_eV": {"DD-PBE0": -2.61, "HISS": -2.87, "HSE06, relaxed": -2.0}, "formation_energy_eV": {"r²SCAN": 1.43, "HSE06": 1.3, "DD-PBE0": 0.99, "HISS": 0.79, "HSE06, relaxed": 1.28}, "of_which_the_images'_correction_in_r²SCAN_eV": 0.07, "a_lower_form_one_hop_away": {"hop": "from H on metal to a hydroxyl", "barrier_in_r²SCAN_eV": 0.37, "formation_energy_eV": {"r²SCAN": 0.79, "HSE06": 0.57, "DD-PBE0": 0.27, "HISS": 0.22, "HSE06, relaxed": 0.52}}, "to_add_for_a_free_energy_eV": {"for its H, against 0.05 bar of H₂": {"100 °C": 0.32}}}, {"charge": "−1", "searched_as": "a hydroxyl beside two trapped electrons", "starting_structures": "116, of which 9 went to another place or bonding, 89 gave electrons to the conduction band and 3 trapped their charge elsewhere in the film", "hydrogen_is": "a hydroxyl", "hydrogen": [{"nearest_O_Å": 0.981, "next_O_Å": 1.74, "between_those_O_Å": 2.58, "nearest_O's_metals": "In at 2.24 Å (7 O), In at 2.30 Å (5 O), In at 2.37 Å (6 O)", "Bader_charge_e": 0.6}], "trapped_electrons": {"of_the_highest_filled_level": "In with 4 O has 24% (and gains 0.69 e), In with 5 O has 10% (and gains 0.23 e)", "closest_of_those_metals": "In–In at 2.88 Å, against 3.34 in the perfect film"}, "from_the_chosen_site_Å": 1.51, "film's_change": {"furthest_move": "O by 1.28 Å", "move_over_0.5_Å": "2 O and 1 Zn", "bonds_broken": "3 In–O and 1 Zn–O", "bonds_made": "5 In–O and 1 Zn–O"}, "atoms_within_3.5_Å_xyz": "H 0.00 0.00 0.00; O -0.20 -0.78 -0.56; O -0.09 0.57 1.64; O 1.48 1.43 -0.47; In -1.50 -1.01 1.40; In 0.48 0.38 -2.35; Sn 2.03 0.82 1.37; In 1.43 -2.41 -0.54; O -2.29 1.39 -1.23; O 2.60 -1.09 0.92; O -0.18 -2.61 1.95; O 1.46 -1.52 -2.50; Sn -0.57 2.50 2.11", "H's_wavenumbers_cm⁻¹": [3381, 1057, 872], "trapped_electrons'_Kohn–Sham_level_eV": {"r²SCAN": 0.18, "HSE06": -0.22, "DD-PBE0": -0.83, "HISS": -0.6, "HSE06, relaxed": -0.44}, "formation_energy_eV": {"r²SCAN": 0.71, "HSE06": 0.52, "DD-PBE0": 0.23, "HISS": 0.22, "HSE06, relaxed": 0.47}, "of_which_the_images'_correction_in_r²SCAN_eV": 0.05, "to_add_for_a_free_energy_eV": {"for its H, against 0.05 bar of H₂": {"100 °C": 0.45}}, "relaxed_at_+1,_in_r²SCAN_at_the_lower_cutoff": {"over_the_form_given_at_+1_eV": 0.16, "film's_furthest_atom_from_its_first_place_Å": 0.61}}], "level_(+1/−1)_from_the_conduction_edge_eV": {"r²SCAN": 0.92, "HSE06": 0.76, "DD-PBE0": 0.47, "HISS": 0.44, "HSE06, relaxed": 0.72}, "that_level_with_each_form_at_−1_eV": {"searched as H⁻ on metal": {"r²SCAN": 1.28, "HSE06": 1.15, "DD-PBE0": 0.85, "HISS": 0.72, "HSE06, relaxed": 1.12}, "searched as a hydroxyl beside two trapped electrons": {"r²SCAN": 0.92, "HSE06": 0.76, "DD-PBE0": 0.47, "HISS": 0.44, "HSE06, relaxed": 0.72}}, "that_level_with_the_lower_forms_one_hop_away_eV": {"r²SCAN": 0.92, "HSE06": 0.76, "DD-PBE0": 0.47, "HISS": 0.44, "HSE06, relaxed": 0.72}, "stable_charge_at_the_conduction_edge,_before_any_hop": {"r²SCAN": "+1", "HSE06": "+1", "DD-PBE0": "+1", "HISS": "+1", "HSE06, relaxed": "+1"}, "those_methods_agree_on_it": true, "notes": ["In the first form at −1, it settled outside the places or the bonding that were searched, and the values are for where it went.", "In the first form at −1, the film doesn't go back once the defect is undone, but in r²SCAN stays 0.12 eV over where it began.", "In the second form at −1, in r²SCAN and HSE06, the highest filled level lies over the conduction edge or within 0.3 eV of it, so in a larger cell the band may take its electrons.", "In the second form at −1, the film doesn't go back once the defect is undone, but in r²SCAN stays 0.07 eV over where it began."], "note_on_the_runs": "A run of rough relaxations has up to four, with the time of all and the steps of the longest.", "run_times": ["rough r²SCAN relaxations of a search, in our DFT code, 66 runs (150 to 151 atoms): 55 to 4,068 s each on 4 vCPUs (AMD EPYC, AMD EPYC 9755, Intel Xeon).", "relaxations with a learned potential, and not DFT, 2 runs (151 atoms): 7 to 8 s each on one shared H100.", "r²SCAN relaxation and single point, in our DFT code, 6 runs (150 to 151 atoms): 125 to 309 s each on 8 vCPUs (AMD EPYC, AMD EPYC 9755, Intel Xeon).", "single points in HSE06, DD-PBE0, HISS, with the search for lower states, in our DFT code (151 atoms): 1,757 s on 16 vCPUs (Intel Xeon).", "HSE06 relaxation and single point, in our DFT code (151 atoms): 1,289 s on 16 vCPUs (Intel Xeon).", "r²SCAN force constants by finite differences, in our DFT code, 3 runs (151 atoms): 147 to 431 s each on 8 vCPUs (AMD EPYC).", "single points in HSE06, DD-PBE0, HISS, with the search for lower states, in our DFT code, 3 runs (150 to 151 atoms): 37 to 56 s each on one H100.", "HSE06 relaxation and single point, in our DFT code, 3 runs (150 to 151 atoms): 21 to 24 s each on one H100.", "the molecule H₂ in each method, in our DFT code (2 atoms): 56 s on one H200.", "single points in r²SCAN, HSE06, DD-PBE0, HISS, with the search for lower states, in our DFT code (150 atoms): 99 s on one H100.", "single points in HSE06, with the search for lower states, in our DFT code (150 atoms): 33 s on one H100."]}